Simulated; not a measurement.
{"formula": "MgRuB", "space_group": "Cmcm", "property": "electric field gradients and quadrupole couplings", "method": {"name": "r²SCAN", "program": "dft", "known_error": "In our tests on 74 crystals, 83 quadrupole couplings of various elements lay typically 10% from the measured ones, and within 25% four times in five, though small ones can be far off."}, "notes": ["The gradients are for atoms at rest. Vzz is the tensor's principal value of largest size. A coupling is the size of eQVzz/h, for the isotope's tabulated quadrupole moment Q (Stone, IAEA, INDC(NDS)-0833, 2021)."], "caution": "Some of these results are doubtful; see the notes after them.", "values": {"sites": {"Mg": {"Vzz_1e21_V_per_m2": -1.45, "asymmetry": 0.7, "isotope": "25Mg", "quadrupole_coupling_size_MHz": 6.99, "highest_NQR_line_MHz": 1.94}, "Ru": {"Vzz_1e21_V_per_m2": -4.67, "asymmetry": 0.06, "isotope": "101Ru", "quadrupole_coupling_size_MHz": 51.9, "highest_NQR_line_MHz": 15.6}, "B": {"Vzz_1e21_V_per_m2": 1.12, "asymmetry": 0.18, "Vzz_axis": "along b", "isotope": "11B", "quadrupole_coupling_size_MHz": 1.1, "highest_NQR_line_MHz": 0.555}}}, "structure": {"cell": {"a": 2.988, "b": 9.057, "c": 5.725}, "sites": [["Mg", "4c", 0, 0.2819, 0.25], ["Ru", "4a", 0, 0, 0], ["B", "4c", 0, 0.5534, 0.25]], "relaxed_in": "r²SCAN", "starting_structure": "a calculated one from the Alexandria database"}, "ground_state": {"method": "r²SCAN", "program": "dft", "energy_above_hull_meV_per_atom": 54, "magnetic_order": "none"}, "notes_on_the_results": {"notes": ["By Löwdin's projections, B's p orbital along the axis of Vzz holds 0.91 electrons, and the two across it 0.91 each on average. These counts move charge from anions to cations, so they compare only between sites with like neighbours, and to about 0.03 electron. In our tests an imbalance of under 0.2 electron followed the gradient poorly.", "At Mg and Ru, a coarser mesh of k-points may change the gradient by up to a quarter, or by 0.04 × 10²¹ V/m² where it is small.", "The remaining notes are on the crystal's structure and ground state.", "Another structure of this formula, one from Alexandria in space group Fddd, lies 31 meV per atom below the crystal."]}, "run_times": {"this_property": ["r²SCAN single point with electric field gradients (6 atoms, 4,860 k-points): 12 s on 16 vCPUs (AMD EPYC).", "r²SCAN single point with electric field gradients (6 atoms, 2,400 k-points): 20 s on 4 vCPUs (AMD EPYC).", "r²SCAN single point (6 atoms, 1,152 k-points): 18 s on 4 vCPUs (AMD EPYC).", "Together these used 5.7 vCPU-minutes."]}}